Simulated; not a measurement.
{"formula": "Ca2FeNpO6", "space_group": "P-1", "property": "band gap", "method": {"name": "HSE06, without phonons or spin–orbit coupling", "program": "dft", "known_error": "We have no test on such magnets, and in our tests on four magnetic dioxides of actinides HSE06 missed the measured gap by 0.3 eV on average."}, "notes": ["The least direct gap is taken within one spin.", "HSE06's band edges were sought on its k-mesh, at points where the ground state's bands lie at or near their edges, and where its own levels pointed to a narrower gap. So a place that symmetry doesn't fix is usually taken from those bands, and is only rough.", "Spin–orbit coupling, which is left out, splits a partly filled f shell, and may change this gap markedly.", "Coordinates of k are in the reciprocal axes of the conventional cell.", "The remaining notes are on the crystal's structure and ground state.", "A partly filled 5f shell has several states in r²SCAN, and a calculation can end in one that is up to 0.1 eV per atom above the lowest, with another gap and another ranking of the magnetic orders.", "The ground state's moments on neptunium are the spins alone, without the orbital moments that spin–orbit coupling brings. The real moments on neptunium, and their order, may be quite different, or they may vanish.", "r²SCAN puts the filled 5f levels of neptunium too high and the empty ones too low, so the real gap may be much wider than r²SCAN's, as it was by 1.5 to 2 eV in our tests of three dioxides.", "r²SCAN+U can choose the wrong magnetic order, or give one to a crystal that really has none.", "With a U, an order of the d orbitals can distort a crystal far more than it really does."], "caution": "The crystal's structure or ground state is in some doubt; see the notes after the results.", "structure": {"cell": {"a": 5.605, "b": 5.66, "c": 5.684, "alpha": 91.38, "beta": 119.25, "gamma": 118.21}, "sites": [["Ca", "2i", 0.4934, 0.2158, 0.7559], ["Fe", "1a", 0, 0, 0], ["Np", "1g", 0, 0.5, 0.5], ["O", "2i", 0.1293, 0.8188, 0.822], ["O", "2i", 0.134, 0.8108, 0.3239], ["O", "2i", 0.4742, 0.6168, 0.7446]], "relaxed_in": "r²SCAN+U (U = 2.5 eV on Fe)", "starting_structure": "a calculated one from the Alexandria database"}, "values": {"band_gap_eV": 1.69, "gap_type": "between opposite spins", "valence_top_at": "near k = (0.26, −0.71, 0.24)", "conduction_bottom_at": "zone-boundary point k = (0.5, 0, −0.5)", "least_direct_gap_eV": 2.25, "least_direct_gap_at": "zone-boundary point k = (0.5, −0.5, 0)", "band_gap_with_spin_orbit_eV": null, "sizes_of_the_largest_moments_within_atomic_spheres_μB": {"Fe": 3.35, "Np": 1.13}}, "ground_state": {"method": "r²SCAN+U", "program": "dft", "energy_above_hull_meV_per_atom": 67, "band_gap_eV": 1.11, "band_gap_with_spin_orbit_eV": 0.96, "magnetic_order": "ferromagnetic"}, "notes_on_the_results": {"notes": ["The valence top is in the minority spin, and the conduction bottom in the other.", "HSE06 with spin–orbit coupling isn't set up here for magnets. The change that the coupling makes in r²SCAN+U would leave a gap of 1.53 eV, but what it does to this partly filled shell there needn't hold in HSE06.", "The remaining notes are on the crystal's structure and ground state.", "The crystal's relaxation moved far from the starting structure.", "The crystal's relaxation began in space group R-3 with 10 atoms in the primitive cell, and didn't keep that symmetry."]}, "run_times": {"this_property": ["HSE06 single point with band energies, 2 runs (10 atoms, 60 k-points, bands at 9 k-points, spin-polarised): 7.3 min each on 16 vCPUs (Intel Xeon).", "PBEsol+U single point, 2 runs (10 atoms, 3×3×3 k-mesh, spin-polarised): 13 to 15 s each on 4 vCPUs (Intel Xeon).", "PBEsol+U search for the lowest filling of the orbitals (10 atoms, 3×3×3 k-mesh, spin-polarised, light settings): 45 s on 4 vCPUs (Intel Xeon).", "Together these used 4.0 vCPU-hours."]}}